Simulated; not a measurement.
{"material": "Zn(0001) on BN(110) (zinc blende structure)", "family": "metal films on covalent crystals", "design": {"metal": "Zn(0001)", "substrate": "cBN(110)"}, "interface": "Zn(0001) on BN(110) (zinc blende structure)", "metal_structure": "hcp", "model": "A clean film on a clean face, at 0 K. It is strained to a common cell with at least six of its atoms to a layer, and never to a smaller one or a multiple of that, even where the two lattices match, so it usually meets the face at many different sites. The work of adhesion is the work to part them, or twice the metal's surface energy if that is less. The contact angle follows from it by the Young–Dupré equation.", "method": "r²SCAN+rVV10 with PAW at 450 eV, in the DFT code. The learned potential PET-MAD searched for the face's reconstruction and the film's placing, and DFT relaxed the lowest that it found, with the ceramic's lower half held and the film's outer layers rigid. There is no dipole correction. Each material's crystal and surface energy, and an insulator's band edges, were calculated once beforehand, and aren't among this design's timed runs.", "check_against_measurements": {"summary": "This method failed its check. The work of adhesion was compared with published wetting, mostly read at second hand. Nearly all is of liquid drops, whose works were divided by 0.78, the median ratio of the liquids' measured tensions to the calculated surface energies. On 27 pairs, changes were 0.65 J/m² off, where 0.45 was allowed and predicting none gives 0.61, and the values were 0.7 J/m² too high on average, perhaps because the measured faces were oxidised. Changes of metal on one crystal were 0.44 off, against 0.70, and changes of crystal 0.92, against 0.36. The angle was not scored, and the height and the barrier are unchecked. Only six of the listed crystals were compared, and no film of Sb, Bi or a compound.", "properties": {}}, "known_limit": "The work to part is the strained film's, while the metal's surface energy is the unstrained one. The contact angle, the cap on the work of adhesion and any interface energy therefore mix the two, and may be biased where the strain changes the film's area by over 5%, as it does in this cell. The size of that bias wasn't calculated.", "work_of_adhesion_J_per_m2": 0.45, "work_to_part_J_per_m2": 0.45, "work_to_part_before_sides_relax_J_per_m2": 0.62, "work_to_part_by_PET_MAD_J_per_m2": 0.39, "given_back_as_sides_relax_J_per_m2": {"film": 0.14, "ceramic": 0.02}, "contact_angle_degrees": 102, "metal_surface_energy_J_per_m2": 0.58, "ceramic_surface_energy_mean_of_both_faces_J_per_m2": 3.31, "first_layer_above_highest_ceramic_atom_angstrom": 2.79, "first_layer_to_nearest_ceramic_atom": {"Zn–B": {"least_angstrom": 2.96, "mean_angstrom": 3.26, "film_atoms": 10, "film_atoms_near_the_least": 7, "near_means_within_angstrom": 0.35}, "Zn–N": {"least_angstrom": 2.42, "mean_angstrom": 3.07, "film_atoms": 10, "film_atoms_near_the_least": 3, "near_means_within_angstrom": 0.35}}, "in_the_top_angstrom_of_a_cell_of_the_bare_face": "1 N and 1 B", "area_angstrom2": 55.2, "film_principal_strains": [-0.0257, -0.0454], "angle_as_laid_between_film_shortest_in_plane_bond_and_face_shortest_repeat_degrees": 25.2, "k_mesh": [6, 2, 1], "electron_barrier_with_HSE06_edges_eV": 1.82, "ceramic_HSE06_gap_on_its_mesh_eV": 5.8, "barrier_range_over_the_middle_atoms_eV": 0.33, "barrier_definition": "The bulk's HSE06 conduction edge, lined up on the electrostatic potential at the slab's middle atoms, less the slab's r²SCAN+rVV10 Fermi level. The range is the span of those atoms' line-ups. That span is between single sites of a thin, relaxed slab, and isn't the mean's error. In 173 test designs the innermost atoms alone moved the mean by at most about 0.25 eV.", "bulk_HSE06_and_r2SCAN_edges_seconds_on_16_CPUs": 7, "structure_relaxed_by_PET_MAD": {"cell_angstrom": [[2.55, 3.607, 0.0], [-10.201, 7.213, 0.0], [0.0, 0.0, 29.127]], "elements": ["B", "B", "B", "B", "B", "B", "N", "N", "N", "N", "N", "N", "B", "B", "B", "B", "B", "B", "N", "N", "N", "N", "N", "N", "B", "B", "B", "B", "B", "B", "N", "N", "N", "N", "N", "N", "B", "B", "B", "B", "B", "B", "N", "N", "N", "N", "N", "N", "B", "B", "B", "B", "B", "B", "N", "N", "N", "N", "N", "N", "B", "B", "B", "B", "B", "B", "N", "N", "N", "N", "N", "N", "B", "B", "B", "B", "B", "B", "N", "N", "N", "N", "N", "N", "Zn", "Zn", "Zn", "Zn", "Zn", "Zn", "Zn", "Zn", "Zn", "Zn", "Zn", "Zn", "Zn", "Zn", "Zn", "Zn", "Zn", "Zn", "Zn", "Zn", "Zn", "Zn", "Zn", "Zn", "Zn", "Zn", "Zn", "Zn", "Zn", "Zn", "Zn", "Zn", "Zn", "Zn", "Zn", "Zn", "Zn", "Zn", "Zn", "Zn"], "positions_angstrom": [[-6.375, 8.829, 5.712], [-3.825, 5.222, 5.712], [-6.375, 5.222, 5.712], [-1.275, 5.222, 5.712], [-8.925, 8.829, 5.712], [-1.275, 1.615, 5.712], [-7.65, 8.166, 5.5], [-5.1, 4.559, 5.5], [-5.1, 8.166, 5.5], [-2.55, 4.559, 5.5], [0.0, 0.953, 5.5], [0.0, 4.559, 5.5], [-7.651, 7.201, 6.72], [-2.55, 7.201, 6.72], [-5.1, 7.201, 6.72], [-2.55, 3.594, 6.72], [-7.651, 10.807, 6.72], [0.0, 3.594, 6.72], [-8.926, 6.325, 6.745], [-3.825, 6.325, 6.745], [-6.375, 6.325, 6.745], [-3.825, 2.718, 6.745], [1.275, 2.718, 6.745], [-1.275, 2.718, 6.745], [-6.376, 9.006, 8.065], [-3.825, 5.4, 8.065], [-6.376, 5.4, 8.065], [-1.275, 5.4, 8.065], [-8.926, 9.006, 8.065], [-1.275, 1.793, 8.065], [-7.651, 8.108, 8.053], [-5.1, 4.502, 8.053], [-5.1, 8.108, 8.053], [-2.55, 4.502, 8.053], [0.0, 0.895, 8.053], [0.0, 4.502, 8.053], [-7.651, 7.213, 9.327], [-5.101, 3.607, 9.327], [-5.101, 7.213, 9.327], [-2.55, 3.607, 9.327], [0.0, 0.0, 9.327], [0.0, 3.607, 9.327], [-8.926, 6.312, 9.327], [-3.826, 6.312, 9.327], [-6.376, 6.312, 9.327], [-3.826, 2.705, 9.327], [1.275, 2.705, 9.327], [-1.275, 2.705, 9.327], [-6.374, 9.011, 10.576], [-3.827, 5.409, 10.579], [-6.377, 5.408, 10.576], [-1.274, 5.408, 10.573], [-8.926, 9.011, 10.575], [-1.276, 1.8, 10.574], [-7.652, 8.118, 10.617], [-5.102, 4.512, 10.612], [-5.1, 8.117, 10.611], [-2.549, 4.513, 10.617], [-0.002, 0.903, 10.614], [0.0, 4.512, 10.608], [-7.652, 7.215, 11.906], [-2.552, 7.226, 11.908], [-5.101, 7.223, 11.909], [-2.546, 3.611, 11.899], [-7.652, 10.818, 11.894], [-0.0, 3.617, 11.898], [-8.926, 6.341, 11.92], [-3.823, 6.341, 11.923], [-6.376, 6.345, 11.919], [-3.824, 2.744, 11.917], [1.27, 2.733, 11.917], [-1.272, 2.738, 11.917], [-6.366, 8.851, 12.936], [-3.834, 5.248, 12.939], [-6.375, 5.243, 12.927], [-1.265, 5.259, 12.92], [-8.927, 8.86, 12.936], [-1.282, 1.643, 12.926], [-7.654, 8.192, 13.184], [-5.101, 4.581, 13.174], [-5.098, 8.187, 13.167], [-2.539, 4.584, 13.197], [-0.006, 0.96, 13.18], [-0.001, 4.587, 13.149], [-7.81, 10.957, 15.36], [-5.446, 11.979, 15.547], [-9.902, 12.346, 15.906], [-7.534, 13.432, 16.07], [-11.94, 13.668, 16.322], [-9.804, 14.846, 15.349], [-13.985, 15.184, 15.914], [-11.682, 16.265, 16.385], [-16.047, 16.761, 16.277], [-13.704, 17.712, 16.268], [-8.546, 12.187, 18.266], [-6.32, 13.32, 18.879], [-10.553, 13.636, 18.862], [-8.336, 14.762, 18.259], [-12.658, 15.092, 18.548], [-10.329, 16.171, 18.855], [-14.716, 16.557, 18.814], [-12.412, 17.636, 18.854], [-6.57, 10.78, 18.823], [-14.502, 19.088, 18.384], [-8.003, 10.872, 21.256], [-5.708, 11.954, 21.256], [-10.043, 12.314, 21.256], [-7.748, 13.396, 21.256], [-12.083, 13.757, 21.256], [-9.788, 14.839, 21.256], [-14.124, 15.2, 21.256], [-11.828, 16.282, 21.256], [-16.164, 16.642, 21.256], [-13.869, 17.724, 21.256], [-8.598, 12.194, 23.627], [-6.303, 13.276, 23.627], [-10.638, 13.637, 23.627], [-8.343, 14.719, 23.627], [-12.678, 15.079, 23.627], [-10.383, 16.161, 23.627], [-14.719, 16.522, 23.627], [-12.423, 17.604, 23.627], [-6.558, 10.751, 23.627], [-14.464, 19.047, 23.627]]}, "structure_relaxed_by_DFT": {"cell_angstrom": [[2.55, 3.607, 0.0], [-10.201, 7.213, 0.0], [0.0, 0.0, 29.127]], "elements": ["B", "B", "B", "B", "B", "B", "N", "N", "N", "N", "N", "N", "B", "B", "B", "B", "B", "B", "N", "N", "N", "N", "N", "N", "B", "B", "B", "B", "B", "B", "N", "N", "N", "N", "N", "N", "B", "B", "B", "B", "B", "B", "N", "N", "N", "N", "N", "N", "B", "B", "B", "B", "B", "B", "N", "N", "N", "N", "N", "N", "B", "B", "B", "B", "B", "B", "N", "N", "N", "N", "N", "N", "B", "B", "B", "B", "B", "B", "N", "N", "N", "N", "N", "N", "Zn", "Zn", "Zn", "Zn", "Zn", "Zn", "Zn", "Zn", "Zn", "Zn", "Zn", "Zn", "Zn", "Zn", "Zn", "Zn", "Zn", "Zn", "Zn", "Zn", "Zn", "Zn", "Zn", "Zn", "Zn", "Zn", "Zn", "Zn", "Zn", "Zn", "Zn", "Zn", "Zn", "Zn", "Zn", "Zn", "Zn", "Zn", "Zn", "Zn"], "positions_angstrom": [[-6.375, 8.829, 5.712], [-3.825, 5.222, 5.712], [-6.375, 5.222, 5.712], [-1.275, 5.222, 5.712], [-8.925, 8.829, 5.712], [-1.275, 1.615, 5.712], [-7.65, 8.166, 5.5], [-5.1, 4.559, 5.5], [-5.1, 8.166, 5.5], [-2.55, 4.559, 5.5], [0.0, 0.953, 5.5], [0.0, 4.559, 5.5], [-7.651, 7.201, 6.72], [-2.55, 7.201, 6.72], [-5.1, 7.201, 6.72], [-2.55, 3.594, 6.72], [-7.651, 10.807, 6.72], [0.0, 3.594, 6.72], [-8.926, 6.325, 6.745], [-3.825, 6.325, 6.745], [-6.375, 6.325, 6.745], [-3.825, 2.718, 6.745], [1.275, 2.718, 6.745], [-1.275, 2.718, 6.745], [-6.376, 9.006, 8.065], [-3.825, 5.4, 8.065], [-6.376, 5.4, 8.065], [-1.275, 5.4, 8.065], [-8.926, 9.006, 8.065], [-1.275, 1.793, 8.065], [-7.651, 8.108, 8.053], [-5.1, 4.502, 8.053], [-5.1, 8.108, 8.053], [-2.55, 4.502, 8.053], [0.0, 0.895, 8.053], [0.0, 4.502, 8.053], [-7.651, 7.213, 9.327], [-5.101, 3.607, 9.327], [-5.101, 7.213, 9.327], [-2.55, 3.607, 9.327], [0.0, 0.0, 9.327], [0.0, 3.607, 9.327], [-8.926, 6.312, 9.327], [-3.826, 6.312, 9.327], [-6.376, 6.312, 9.327], [-3.826, 2.705, 9.327], [1.275, 2.705, 9.327], [-1.275, 2.705, 9.327], [-6.376, 9.005, 10.593], [-3.827, 5.401, 10.593], [-6.377, 5.4, 10.592], [-1.273, 5.401, 10.591], [-8.925, 9.005, 10.596], [-1.276, 1.793, 10.592], [-7.652, 8.108, 10.602], [-5.1, 4.502, 10.601], [-5.1, 8.108, 10.601], [-2.549, 4.504, 10.606], [-0.002, 0.895, 10.606], [0.0, 4.502, 10.599], [-7.653, 7.2, 11.931], [-2.55, 7.204, 11.93], [-5.102, 7.201, 11.932], [-2.546, 3.596, 11.925], [-7.654, 10.804, 11.923], [0.001, 3.595, 11.926], [-8.929, 6.323, 11.91], [-3.823, 6.321, 11.91], [-6.376, 6.323, 11.908], [-3.824, 2.722, 11.907], [1.271, 2.712, 11.91], [-1.274, 2.718, 11.908], [-6.374, 8.836, 12.96], [-3.831, 5.233, 12.959], [-6.377, 5.23, 12.954], [-1.266, 5.244, 12.955], [-8.923, 8.848, 12.986], [-1.282, 1.633, 12.964], [-7.652, 8.16, 13.145], [-5.099, 4.557, 13.146], [-5.1, 8.162, 13.144], [-2.543, 4.559, 13.165], [-0.01, 0.938, 13.16], [-0.002, 4.561, 13.129], [-7.923, 10.952, 15.423], [-5.621, 12.012, 15.81], [-9.989, 12.358, 16.002], [-7.682, 13.463, 16.005], [-12.033, 13.781, 16.112], [-9.795, 14.883, 15.526], [-14.081, 15.238, 16.129], [-11.769, 16.308, 16.227], [-16.129, 16.725, 16.147], [-13.81, 17.766, 16.162], [-8.536, 12.236, 18.47], [-6.253, 13.327, 18.589], [-10.563, 13.675, 18.583], [-8.285, 14.764, 18.444], [-12.615, 15.114, 18.568], [-10.311, 16.192, 18.62], [-14.675, 16.576, 18.626], [-12.373, 17.652, 18.618], [-6.519, 10.806, 18.593], [-14.431, 19.104, 18.527], [-7.958, 10.892, 21.002], [-5.662, 11.974, 21.002], [-9.998, 12.335, 21.002], [-7.703, 13.417, 21.002], [-12.038, 13.778, 21.002], [-9.743, 14.86, 21.002], [-14.078, 15.22, 21.002], [-11.783, 16.302, 21.002], [-16.119, 16.663, 21.002], [-13.823, 17.745, 21.002], [-8.553, 12.215, 23.373], [-6.257, 13.297, 23.373], [-10.593, 13.658, 23.373], [-8.298, 14.74, 23.373], [-12.633, 15.1, 23.373], [-10.338, 16.182, 23.373], [-14.673, 16.543, 23.373], [-12.378, 17.625, 23.373], [-6.512, 10.772, 23.373], [-14.418, 19.068, 23.373]]}, "run_times": ["search of a film's placings with PET-MAD (124 atoms): 82 s on 16 vCPUs (AMD EPYC).", "r²SCAN+rVV10 relaxation of a slab, 5 runs (40 to 124 atoms): 55 to 442 s each on 16 vCPUs (Intel Xeon).", "r²SCAN+rVV10 levels of a slab (124 atoms): 87 s on 16 vCPUs (Intel Xeon)."]}